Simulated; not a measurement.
{"formula": "NaSmSe2", "space_group": "R-3m", "property": "point defect", "of": {"defect": "Fe on Sm's site"}, "method": {"name": "r²SCAN+rVV10 supercell at one k-point, searched from several starting structures in PBEsol, corrected for its size, and set against HSE06's band edges", "program": "VASP 6.6.1, with our DFT code for the band edges and the permittivity, and pydefect 0.10.1 for the correction", "known_error": "Twenty-nine levels of Ti to Cu, nearly all in tetrahedral semiconductors, were 0.2 eV from measured ones on average, but both in gaps of over 3.5 eV were 0.8 too high; formation energies were 0.5 eV off for Schottky and Frenkel pairs, nearly all in halides, and a like calculation of neutral oxygen vacancies was 0.8 eV off."}, "notes": ["Charges from +3 to −3 were calculated, in a supercell of 48 atoms whose images lie 11.1 Å apart. There, at one mean-value k-point, away from Γ, VASP relaxed 39 defect structures with PBEsol, and then, with r²SCAN+rVV10, the best at each charge that the defect held. A relaxation stops, often at its first step in the second functional, once it is predicted to gain under 4 meV more in the first or 8 meV in the second, and that gain is counted. One that runs out of steps may have up to 50 meV left. The size correction (after Kumagai and Oba) uses a static permittivity of 9.2 to 16.2 by axis.", "The competing phases have Sm only as trivalent, so a real phase with another valence could raise the defect's least cost.", "Where Fe has a partly filled d or f shell, its levels are less sure, since r²SCAN misplaces such a shell.", "The remaining notes are on the crystal's structure and ground state.", "Sm is calculated as trivalent, with its 4f electrons held in the core, so their moment and levels are left out. Its PAW file is pslibrary's, regenerated with an added f projector that was set by agreement with VASP.", "Sm's empty 4f level may really lie below the conduction band, and narrow the gap.", "The gap in r²SCAN+rVV10 is usually too narrow, unless a real 4f level lies inside it."], "caution": "Some of these results are doubtful; see the notes after them.", "structure": {"cell": {"a": 4.191, "c": 20.617}, "sites": [["Na", "3a", 0, 0, 0], ["Sm", "3b", 0, 0, 0.5], ["Se", "6c", 0, 0, 0.2458]], "relaxed_in": "r²SCAN+rVV10", "starting_structure": "a calculated one from the Materials Project"}, "values": {"host_band_gap_eV": 2.54, "stable_charges": [1, 0, -1], "transition_levels": [{"charges": "+1/0", "above_valence_band_eV": 0.23, "below_conduction_band_eV": 2.31}, {"charges": "0/-1", "above_valence_band_eV": 1.37, "below_conduction_band_eV": 1.17}], "formation_energy_with_fermi_level_at_valence_band_top_eV": {"+2": 0.74, "+1": 0.73, "0": 0.97, "-1": 2.34, "-2": 4.96}, "formation_energy_with_fermi_level_in_mid_gap_eV": 0.97, "growth_for_these_energies": {"favours_the_defect": "most", "chemical_potentials_from_elements_at_0_K_eV": {"Fe": -0.67, "Sm": -5.52}, "in_equilibrium_with": ["solid FeSe₂ from the Materials Project", "solid Na₃Fe₂Se₄ from the Materials Project"]}, "unpaired_electrons_outside_4f_shells": {"+1": 4, "0": 5, "-1": 4}, "capture_of_a_carrier": {"charge_before": -1, "captures": "hole", "zero_phonon_line_eV": 1.37, "relaxation_energy_eV": 0.36, "mean_phonon_energy_meV": 20, "huang_rhys_factor": 18.5, "classical_barrier_to_nonradiative_capture_eV": 0.71, "emission_peak_if_radiative_eV": 1.01, "emission_width_at_300_K_eV": 0.33}}, "ground_state": {"method": "r²SCAN+rVV10", "program": "our DFT code", "energy_above_hull_meV_per_atom": 0, "magnetic_order_without_4f_moments": "none"}, "notes_on_the_results": {"notes": ["Aligned by the mean electrostatic potential, HSE06's valence-band top lies 0.27 eV below r²SCAN+rVV10's, and its conduction-band bottom 0.17 eV above r²SCAN+rVV10's, whose gap is 2.10 eV with the supercell's settings. The 4f electrons of Sm are held in the core, so any band edge, level or trapping that they would bring is left out. Unless it is said below, a deep level stays put while those edges move, so its depth changes by that edge's shift.", "At a charge of −1, with four unpaired electrons and 94% of the atoms' spin on one Fe, it has 6 Se at 2.77 to 2.80 Å, where Sm had 6 Se at 2.92 Å. At a charge of 0, with five unpaired electrons and 86% of the atoms' spin on one Fe, it has 6 Se at 2.70 Å, where Sm had 6 Se at 2.92 Å. At a charge of +1, with four unpaired electrons and 92% of the atoms' spin on one Fe, it has 6 Se at 2.51 to 2.85 Å, where Sm had 6 Se at 2.92 Å.", "At a charge of −1 the defect can capture a hole from the valence-band top, which frees 1.37 eV. The atoms then move, by 2.3 amu^½ Å in mass-weighted distance, and give 0.36 eV to phonons, so the emission peaks at 1.01 eV. Of that relaxation, 0.18 eV is the correction for the cell's size, mostly for the ions' polarisation beyond it. The motion and its forces are only those within the cell. By the forces that set off that motion, the phonons' mean energy is 20 meV, and so the Huang–Rhys factor is 18. That makes the band 0.20 eV wide at half its height in the cold, and 0.33 eV at 300 K. The two states' parabolas cross 0.71 eV up, which is the classical barrier to capture without light. Any error in HSE06's gap passes into these energies. Stiff modes rule the phonons' mean energy, so the Huang–Rhys factor is a lower bound. This isn't the light of a transition within Fe's own d or f shells, which wasn't calculated. In our tests in GaN, this method's emission peaks were 0.15 to 0.9 eV too low.", "With the Fermi level less than 0.20 eV below the conduction-band bottom its energy is below zero, so it would form until it had pushed the Fermi level back.", "At a charge of +2, where it isn't stable, the last carriers may be the band's own, which only so small a cell holds near the defect. The level (+1/0) lies inside r²SCAN's own valence band, and would leave the gap if it moved with that edge to HSE06's. Only the nearest neighbours are listed, so longer bonds may be left out. HSE06 often makes so wide a gap too narrow, by a few tenths of an eV or, in the widest, by over 2 eV, so levels may lie further from one edge or both than is given, and one just inside the true gap may be missed. The edges' error also passes into the formation energies of charged states, and of those with a shallow or localised carrier.", "The remaining notes are on the crystal's structure and ground state.", "An estimate puts this formula's other structure higher. It rests on a stored DFT result in VASP's r²SCAN+rVV10, shifted by a fit to the scale of our DFT code's r²SCAN+rVV10. Only the shift depends on a structure that a learned potential relaxed."]}, "run_times": {"this_property": ["Our DFT code, r²SCAN single point, 2 runs (4 atoms): 6 s (108 k-points) and 8 s (392 k-points) on 4 vCPUs (AMD EPYC).", "Our DFT code, r²SCAN single point with band energies, 3 runs (4 atoms): from 5 s (196 k-points, bands at 4 k-points) to 9 s (108 k-points, bands at 68 k-points) on 4 vCPUs (AMD EPYC), summing to 20 s.", "Our DFT code, HSE06 single point with band energies (4 atoms, 108 k-points, bands at 1 k-point): 18 s on 16 vCPUs (AMD EPYC).", "Our DFT code, r²SCAN DFPT Γ-point phonons, permittivity and Born charges with their ground state (4 atoms, 196 k-points, 256-point k-mesh for the field's response in a reduced basis, 1,944-point k-mesh for the sum of the electric susceptibility): 4.8 min on 4 vCPUs (AMD EPYC).", "pydefect, finite-size charge corrections, 42 runs: 2 to 4 s each on 4 vCPUs, summing to 1.8 min.", "Its runs, timed or not, include those on the perfect crystal, and any on an element, but not those behind its hull of competing phases."]}}